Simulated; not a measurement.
{"formula": "Rb2BaNpTe4", "space_group": "P2/m", "property": "effective masses", "method": {"name": "r²SCAN+rVV10 without spin–orbit coupling or phonons, as the bare bands' conductivity masses, averaged over each edge's carriers at 300 K", "program": "The DFT code and BoltzTraP2 26.3.1", "known_error": "We have no test on magnets or on bands as narrow as its electrons', whose masses depend strongly on the functional, and whose real carriers often hop as small polarons."}, "notes": ["A carrier's mass is the harmonic mean over directions.", "The distance to the next band is the least at one k-point, among the states within 0.1 eV of the edge.", "The moments are held in their order, which a real crystal may have lost at 300 K. Another order, even of nearly the same energy, can halve or double a heavy mass.", "Values are capped at 50 mₑ. A heavier mass is only rough, and the interpolation's noise can make it far too light.", "In reality an actinide's 5f bands are much changed by spin–orbit coupling and by correlation, which are left out, so the figures for any edge that is made of them are only a rough guide.", "The remaining notes are on the crystal's structure and ground state.", "A partly filled 5f shell has several states in r²SCAN, and a calculation can end in one that is up to 0.1 eV per atom above the lowest, with another gap and another ranking of the magnetic orders.", "The ground state's moments on neptunium are the spins alone, without the orbital moments that spin–orbit coupling brings. The real moments on neptunium, and their order, may be quite different, or they may vanish.", "r²SCAN+rVV10 can choose the wrong magnetic order, or give one to a crystal that really has none."], "caution": "Some of these results are doubtful; see the notes after them.", "structure": {"cell": {"a": 8.455, "b": 4.709, "c": 8.731, "beta": 107.49}, "sites": [["Rb", "1a", 0, 0, 0], ["Rb", "1e", 0.5, 0.5, 0], ["Ba", "1f", 0, 0.5, 0.5], ["Np", "1g", 0.5, 0, 0.5], ["Te", "2m", 0.2718, 0, 0.7113], ["Te", "2n", 0.2905, 0.5, 0.2981]], "relaxed_in": "r²SCAN+rVV10", "starting_structure": "a calculated one from the Alexandria database"}, "values": {"electron_mass_mₑ": 5.6, "electron_masses_by_direction_mₑ": {"along b": 2.8, "along a": 6.0, "normal to the ab plane": "over 50"}, "electron_density_of_states_mass_mₑ": 7.1, "effective_density_of_conduction_states_at_300_K_per_cm3": 4.8e+20, "distance_to_the_next_conduction_band_of_its_spin_eV": 0.0, "hole_mass_mₑ": 1.2, "hole_masses_by_direction_mₑ": {"along a": 0.45, "along b": 3.0, "normal to the ab plane": "over 50"}, "hole_density_of_states_mass_mₑ": 1.9, "effective_density_of_valence_states_at_300_K_per_cm3": 6.6e+19, "distance_to_the_next_valence_band_of_its_spin_eV": 0.11}, "ground_state": {"method": "r²SCAN+rVV10", "program": "dft", "energy_above_hull_meV_per_atom": 67, "magnetic_order": "antiferromagnetic"}, "notes_on_the_results": {"notes": ["Electrons: 2.76 mₑ along b, 5.98 along a and 530 normal to the ab plane, with a harmonic mean of 5.64. Their density-of-states mass, with all bands and valleys, is 7.11 mₑ. At the edge's own wavevector, the next band of its spin lies 0.02 eV higher. Among the states within 0.1 eV of the edge, that vertical distance falls to zero.", "Holes: 0.45 mₑ along a, 2.95 along b and 67 normal to the ab plane, with a harmonic mean of 1.17. Their density-of-states mass, with all bands and valleys, is 1.91 mₑ. At the edge's own wavevector, the next band of its spin lies 0.19 eV lower. Among the states within 0.1 eV of the edge, that vertical distance falls to about 0.11 eV.", "The gap of these bands, 0.46 eV, is well under HSE06's, 1.02, so their edges may be other states than the real ones, or have other shapes.", "The magnetic cell is twice as large as the crystal's primitive cell. That folds the bands, so the next band can be the same one, brought from another wavevector.", "The remaining notes are on the crystal's structure and ground state.", "In r²SCAN+rVV10, a gap as narrow as this crystal's is often half the real one, or less."]}, "run_times": {"this_property": ["r²SCAN+rVV10 single point with band energies, 6 runs (16 atoms, 70 k-points, spin-polarised): from 49 s (bands at 30 k-points) to 19 min (bands at 263 k-points) on 16 vCPUs, summing to 33 min.", "BoltzTraP2, band interpolation and Boltzmann transport (16 atoms, 16 bands, 610 irreducible k-points): 19 s on 4 vCPUs (AMD EPYC).", "Together these used 8.8 vCPU-hours."]}}